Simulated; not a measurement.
{"formula": "MnCr2TeO8", "space_group": "Cmmm", "property": "lattice thermal conductivity", "of": {"temperature_K": 300}, "method": {"name": "the phonons' Boltzmann equation with three-phonon, four-phonon and isotope scattering but none by spins, and wave-like tunnelling between branches, on forces from r²SCAN+U", "program": "The DFT code, phono3py 4.13 and FourPhonon 1.3, with our own scripts for the force constants", "known_error": "In our test of r²SCAN near 300 K on 44 crystals that are bonded in three dimensions, it lay typically 13% above single crystals' measured values and 50% above polycrystals', and one in ten was off by a factor of 2. None of those was a metal or a magnet, or held hydrogen."}, "notes": ["The conductivity is a mean over directions, for the perfect lattice as it is at 0 K, whether or not that survives to this temperature.", "The forces are those of the antiferromagnetic state that was calculated, at 0 K. Heat that the spins carry is left out, and so is their scattering of phonons. That scattering would lower the lattice's part, above all where the spins are disordered. In our test at 300 K, MnF₂, MnO and MnTe, and NiO and Fe₂O₃ with a U, came out at 0.7 to 1.4 times their measured conductivities, but Cr₂O₃ at 3.4 times.", "The strongest bonds set the cubic forces' share, which says little of a loosely held atom.", "The carriers' medians are weighted by the heat that each mode carries, and that of the free path needn't be the product of the other two. These medians follow whichever modes still carry the heat, so more scattering can raise them.", "Branches are counted from the lowest at each wavevector.", "The phonons' mesh has 686 wavevectors, and a listed mode's share of the heat is that of all its equivalent wavevectors together. The modes nearest Γ also stand for the longer waves that the mesh misses, so their shares, and those of the lowest frequencies, depend on the mesh.", "Tunnelling between branches is in the conductivity, and is left out of the shares of the heat and of the medians.", "The grains' walls are taken to scatter every phonon. The values by axis within one grain include tunnelling.", "The crystal is taken as perfectly ordered, and any mixing of its elements on one kind of site, as in a solid solution, would usually lower the conductivity, and greatly if their masses differ widely.", "An element's sites are numbered in the order in which the structure lists them.", "The heat capacity and the diffusivity too are the vibrations' alone.", "Wavevectors q are in the reciprocal axes of the conventional cell.", "The values leave out spin–orbit coupling.", "The remaining notes are on the crystal's structure and ground state.", "In our tests on oxides, the gap in r²SCAN with a U missed measured ones by 0.5 eV on average, and was about as often too wide as too narrow.", "r²SCAN+U can choose the wrong magnetic order, or give one to a crystal that really has none."], "caution": "Some of these results are doubtful; see the notes after them.", "structure": {"cell": {"a": 6.288, "b": 6.47, "c": 5.986}, "sites": [["Mn", "2a", 0, 0, 0], ["Cr", "4l", 0, 0.5, 0.2406], ["Te", "2d", 0, 0, 0.5], ["O", "4g", 0.2971, 0, 0], ["O", "4h", 0.302, 0, 0.5], ["O", "8n", 0, 0.1908, 0.2499]], "relaxed_in": "r²SCAN+U (U = 1.7 eV on Mn and 1 eV on Cr)", "starting_structure": "a calculated one from the Alexandria database"}, "values": {"conductivity_W_per_m_K": 37, "conductivity_by_axis_W_per_m_K": {"a": 36, "b": 26, "c": 48}, "isotopically_pure_conductivity_W_per_m_K": 38, "conductivity_in_100_nm_grains_W_per_m_K": 19, "conductivity_by_axis_within_one_100_nm_grain_W_per_m_K": {"a": 17, "b": 14, "c": 25}, "frequency_below_which_heat_is_carried_in_100_nm_grains_cm-1": {"50%": 150, "90%": 330}, "percent_of_heat_by_the_lowest_three_branches_in_100_nm_grains": 59, "lattice_thermal_diffusivity_mm2_per_s": 13, "isochoric_heat_capacity_MJ_per_m3_K": 2.87, "heat_carriers": {"median_free_path_nm": 92, "median_speed_km_per_s": 4.3, "median_lifetime_ps": 20, "percent_of_heat_capacity_that_carries_half_the_heat": 1.4}, "frequency_below_which_heat_is_carried_cm-1": {"50%": 108, "90%": 260}, "percent_of_heat_by_frequency_cm-1": {"0 to 50": 12, "50 to 100": 34, "100 to 150": 25, "150 to 200": 11, "200 to 250": 7, "250 to 300": 4, "300 to 350": 3, "over 350": 4}, "percent_of_heat_by_branch": {"1": 31, "2": 25, "3": 21, "4": 4, "5": 2, "6": 3, "7 to 36": 14}, "modes_that_carry_the_most_heat": [{"branch": 3, "at": "q = (0, 0, 1/7)", "equivalent_wavevectors": 2, "frequency_cm-1": 72, "speed_km_per_s": 9.0, "lifetime_ps": 75, "percent_of_heat": 3.1}, {"branch": 3, "at": "q = (1/7, 1/7, 1/7)", "equivalent_wavevectors": 8, "frequency_cm-1": 108, "speed_km_per_s": 8.2, "lifetime_ps": 25, "percent_of_heat": 2.5}, {"branch": 3, "at": "q = (1/7, 1/7, 0)", "equivalent_wavevectors": 4, "frequency_cm-1": 76, "speed_km_per_s": 8.2, "lifetime_ps": 42, "percent_of_heat": 2.3}, {"branch": 2, "at": "q = (0, 0, 1/7)", "equivalent_wavevectors": 2, "frequency_cm-1": 44, "speed_km_per_s": 5.4, "lifetime_ps": 120, "percent_of_heat": 1.8}, {"branch": 3, "at": "q = (1/7, 0, 1/7)", "equivalent_wavevectors": 4, "frequency_cm-1": 101, "speed_km_per_s": 8.8, "lifetime_ps": 27, "percent_of_heat": 1.8}, {"branch": 3, "at": "q = (1/7, 0, 0)", "equivalent_wavevectors": 2, "frequency_cm-1": 72, "speed_km_per_s": 9.3, "lifetime_ps": 41, "percent_of_heat": 1.8}, {"branch": 3, "at": "q = (0, 1/7, 1/7)", "equivalent_wavevectors": 4, "frequency_cm-1": 90, "speed_km_per_s": 8.1, "lifetime_ps": 32, "percent_of_heat": 1.7}, {"branch": 1, "at": "q = (0, 1/7, 1/7)", "equivalent_wavevectors": 4, "frequency_cm-1": 49, "speed_km_per_s": 5.0, "lifetime_ps": 78, "percent_of_heat": 1.7}], "heat_capacity_weighted_anharmonic_linewidth_percent_of_frequency": 0.61, "cubic_forces_at_classical_thermal_displacements_percent_of_harmonic": 13, "four_phonon_percent_of_heat_carrying_phonons_scattering": 4, "tunnelling_percent_of_conductivity": 1}, "ground_state": {"method": "r²SCAN+U", "program": "dft", "energy_above_hull_meV_per_atom": 36, "magnetic_order": "antiferromagnetic"}, "notes_on_the_results": {"notes": ["The force constants were fitted to the forces in 58 randomly displaced supercells, without the long-range forces of Born charges, which couldn't be calculated.", "The conductivity would be 5% higher without four-phonon scattering, and unchanged in the relaxation-time approximation.", "Our own correction for the longest sound waves, which phono3py's mesh samples poorly, gives 12% of the conductivity.", "By the fitted force constants, the lowest optical mode at Γ is 118 cm⁻¹, with 100% of its kinetic energy on O (47% on O3 and 33% on O2); and the lowest mode of the waves that double the cell, at q = (0, 0, 1/2), is 107 cm⁻¹, moving the atoms mostly along b, with 59% of its kinetic energy on Te, 21% on Cr and 20% on O (11% on O3). A mode can be low because its atoms are heavy, so these shares needn't show which atom is held most loosely.", "A separate calculation of its harmonic spectrum, by frozen waves, found no imaginary mode at its own wavevectors.", "The remaining notes are on the crystal's structure and ground state.", "In rougher runs, whose k-points may differ, another magnetic order lies only 1.5 meV per Mn or Cr atom above the one that is given, and has a gap in r²SCAN+U that is about 0.3 eV wider."]}, "run_times": {"this_property": ["Drawing of randomly displaced supercells: 2 s on 4 vCPUs (AMD EPYC).", "r²SCAN+U single point, 62 runs (spin-polarised): from 73 s (72 atoms, 24 k-points) to 9.9 min (120 atoms, 48 k-points) on 16 vCPUs (AMD EPYC), summing to 3.1 h.", "PBEsol+U single point, 12 runs (24 atoms, spin-polarised): from 7 s to 17 s (both of those: 3×3×3 k-mesh, light settings) on 4 vCPUs (AMD EPYC), summing to 2.5 min.", "PBEsol+U single point (24 atoms, 360 k-points, spin-polarised): 12 s on 16 vCPUs (AMD EPYC).", "PBEsol+U search for the lowest filling of the orbitals, 2 runs (24 atoms, 3×3×3 k-mesh, spin-polarised, light settings): 17 to 21 s each on 4 vCPUs (AMD EPYC).", "PBEsol+U relaxation, 2 runs (24 atoms, spin-polarised): 23 s (96 k-points, 10 steps) and 30 s (150 k-points, 9 steps) on 16 vCPUs (AMD EPYC).", "PBEsol+U single point with band energies (24 atoms, 360 k-points, bands at 184 k-points, spin-polarised): 40 s on 16 vCPUs (AMD EPYC).", "phono3py and FourPhonon, phonon Boltzmann transport with three-phonon scattering and randomly sampled four-phonon processes, after a fit of force constants to given forces (12 atoms, 686 three-phonon q-points): 5.7 min on 16 vCPUs (AMD EPYC).", "Together these used 52 vCPU-hours."]}}